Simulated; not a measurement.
{"formula": "La7Ru2Ge2", "space_group": "Imm2", "property": "Bader charges", "method": {"name": "r²SCAN, with Bader's analysis of the density", "program": "our DFT code", "known_error": "In our tests on over 100 crystals, our DFT code's and VASP's mean charges of an element differed by 0.01 e in the median, and by about 0.3 e at most, in perchlorates, where our DFT code's match a calculation with all the electrons."}, "notes": ["Sites are numbered by element in the order of the structure's list, and are given only where an element's atoms differ by 0.05 e or more.", "A Bader charge is not an oxidation state: in a salt it's usually smaller, and in an alloy it also counts how the atoms share the space.", "Our own script averages the atoms' charges, and gives any maximum of the density on a bond between two like atoms of a non-metal or metalloid to those atoms.", "Electrons between the atoms, as in an electride, count as an atom's unless the density has a maximum there."], "structure": {"cell": {"a": 4.447, "b": 14.524, "c": 9.721}, "sites": [["La", "2a", 0, 0, 0], ["La", "4d", 0, 0.105, 0.4072], ["La", "4d", 0, 0.3201, 0.6499], ["La", "4d", 0, 0.3759, 0.2268], ["Ru", "2a", 0, 0, 0.6689], ["Ru", "2b", 0, 0.5, 0.6945], ["Ge", "4d", 0, 0.2325, 0.947]], "relaxed_in": "r²SCAN", "starting_structure": "a calculated one from the Alexandria database"}, "values": {"mean_charges_e": {"La": 1.06, "Ru": -1.87, "Ge": -1.85}, "charges_of_unlike_sites_e": {"La1": 1.16, "La2": 1.03, "La3": 0.97, "La4": 1.14, "Ru1": -1.9, "Ru2": -1.84}, "mean_basin_volumes_Å3": {"La": 25.9, "Ru": 31.8, "Ge": 34.4}}, "ground_state": {"method": "r²SCAN", "program": "our DFT code", "energy_above_hull_meV_per_atom": 97, "magnetic_order": "none"}, "run_times": {"this_property": ["Our DFT code, r²SCAN single point with Bader charges (11 atoms, 288 k-points): 59 s on 4 vCPUs (AMD EPYC)."]}}